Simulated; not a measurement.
{"formula": "La2Ru2Ga2C", "space_group": "C2/m", "property": "orbital make-up of the electronic states", "method": {"name": "r²SCAN, with Löwdin's projections of the states", "program": "our DFT code", "known_error": "In our tests on 61 crystals, our DFT code and VASP agreed within 0.05 eV on a centre and 1 point on a share nine times in ten, but another choice of orbitals often changes a share by 10 to 60% of itself, and typically moves a centre by 0.1 eV, or by 0.3 for an early metal's d and 0.7 for a metal's p."}, "notes": ["Our DFT code projects the states on free atoms' orbitals, made orthogonal by Löwdin's method, and our own script averages over energy, so counts and shares are approximate.", "A shell's centre is the mean energy of the middle 80% of its filled states, over all its element's atoms, and its marks are the means around their 10% and 90% points. Its count includes its share of the bonds, so a formally empty shell has one too.", "Energies are from the Fermi level, and states are counted down to −12 eV, or −17 for La 5d, Ga 4s, Ga 4p and C 2p. A shell may have gaps between its marks, so its centre is a mean and needn't be a level. Weight in a distant band can pull a mark far out, and the centre too.", "Densities of states are of both spins, and are converged to about 5%, except beside narrow peaks and in dips. Those at the Fermi level are averaged over about 0.1 eV, so beside a steep edge they take in its tail.", "The rest of the states lies in shells that aren't named, such as most elements' outer s, or in no orbital, as between the atoms. Most metals' empty p shells aren't projected on, so their neighbours' counts and shares take in part of that weight.", "The d shell of La is wide enough to take in part of the neighbours' states, so its weight in the filled states and at the Fermi level can be too high.", "The f shell of La is empty in the free atom, so its count is mixed in from other states, and its weight in the filled states and at the Fermi level depends much on the projection."], "structure": {"cell": {"a": 11.55, "b": 4.274, "c": 7.438, "beta": 130.33}, "sites": [["La", "4i", 0.4423, 0, 0.1764], ["Ru", "4i", 0.1929, 0, 0.2978], ["Ga", "4i", 0.1684, 0, 0.6108], ["C", "2a", 0, 0, 0]], "relaxed_in": "r²SCAN", "starting_structure": "a calculated one from the Alexandria database"}, "values": {"filled_shells": {"La 5d": {"electrons_per_atom": 2.0, "centre_eV": -2.33, "lower_mark_eV": null, "upper_mark_eV": -0.3}, "La 4f": {"electrons_per_atom": 0.2, "centre_eV": -1.74, "lower_mark_eV": -5.1, "upper_mark_eV": -0.3}, "Ru 4d": {"electrons_per_atom": 7.2, "centre_eV": -2.46, "lower_mark_eV": -5.1, "upper_mark_eV": -0.8}, "Ga 4s": {"electrons_per_atom": 1.2, "centre_eV": -6.36, "lower_mark_eV": -7.3, "upper_mark_eV": -3.0}, "Ga 4p": {"electrons_per_atom": 2.1, "centre_eV": -2.03, "lower_mark_eV": -4.6, "upper_mark_eV": -0.4}, "C 2p": {"electrons_per_atom": 2.9, "centre_eV": -4.08, "lower_mark_eV": -4.9, "upper_mark_eV": -1.4}}, "states_at_the_fermi_level_per_eV_per_atom": 0.44, "mean_states_per_eV_per_atom_in_ranges_from_the_fermi_level": {"−1.5 to 0 eV": 0.71, "−0.3 to 0 eV": 0.54, "0 to 0.3 eV": 0.45, "0 to 1.5 eV": 0.54}, "shares_at_the_fermi_level_percent": {"La 5d": 33, "Ru 4d": 27, "Ga 4p": 23, "C 2p": 6, "La 4f": 4, "Ga 4s": 2, "the rest": 6}, "states_at_the_fermi_level_per_eV_per_atom_of_its_element": {"La 5d": 0.51, "La 4f": 0.056, "Ru 4d": 0.41, "Ga 4s": 0.025, "Ga 4p": 0.34, "C 2p": 0.19}}, "ground_state": {"method": "r²SCAN", "program": "our DFT code", "energy_above_hull_meV_per_atom": 0, "magnetic_order": "none"}, "notes_on_the_results": {"notes": ["Part of La 5d lies far down, among the s bands, which pull its lower mark down to −7.1 eV, so that isn't given as a value.", "Within 1.5 eV of the Fermi level the density of states, per eV and atom and averaged over about 0.1 eV, is highest (1.27) at the lower end of that range. Within 1.5 eV of the Fermi level it is lowest (0.36) at +0.60 eV."]}, "run_times": {"this_property": ["Our DFT code, r²SCAN single point with density of states (7 atoms, 10×10×10 k-mesh, 18×18×18 k-mesh for the density of states): 64 s on 16 vCPUs (AMD EPYC)."]}}